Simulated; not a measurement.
{"formula": "Rb5OIBr2", "space_group": "Immm", "property": "band gap", "method": {"name": "HSE06, without phonons or spin–orbit coupling, but for the values that name the coupling", "program": "dft", "known_error": "In our tests on 150 semiconductors to which it gave 1 to 4 eV, HSE06 missed the measured gap by 0.3 eV on average, and was up to about 1 eV too narrow in ionic ones."}, "notes": ["The change that spin–orbit coupling makes to the gap is from HSE06 made self-consistent with it."], "structure": {"cell": {"a": 5.365, "b": 7.845, "c": 16.227}, "sites": [["Rb", "2a", 0, 0, 0], ["Rb", "8l", 0, 0.2652, 0.3777], ["O", "2b", 0, 0.5, 0.5], ["I", "2d", 0.5, 0, 0.5], ["Br", "4i", 0, 0, 0.2085]], "relaxed_in": "r²SCAN+rVV10", "starting_structure": "a calculated one from the Alexandria database"}, "values": {"band_gap_eV": 2.06, "gap_type": "direct", "valence_top_at": "Γ", "conduction_bottom_at": "Γ", "least_direct_gap_eV": 2.06, "band_gap_with_spin_orbit_eV": 2.06, "least_direct_gap_with_spin_orbit_eV": 2.06}, "ground_state": {"method": "r²SCAN+rVV10", "program": "dft", "energy_above_hull_meV_per_atom": 14, "band_gap_eV": 1.19, "band_gap_with_spin_orbit_eV": 1.19, "magnetic_order": "none"}, "run_times": {"this_property": ["HSE06 single point with band energies (9 atoms, 48 k-points, bands at 1 k-point): 10 s on 16 vCPUs (Intel Xeon).", "HSE06 single point (9 atoms, 9 k-points): 6 s on 16 vCPUs (Intel Xeon).", "HSE06+SOC single point (9 atoms, 9 k-points): 19 s on 16 vCPUs (Intel Xeon).", "Together these used 9.3 vCPU-minutes."]}}